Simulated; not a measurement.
{"formula": "Zn2MnWN4", "space_group": "I-42m", "property": "relaxed structure and formation energy", "method": {"name": "r²SCAN", "program": "dft", "known_error": "On compounds other than oxides and halides in our tests, it missed measured formation enthalpies by 0.06 eV per atom and volumes by 1.6% on average. Its competing phases and elements may have used one too. Put on one zero, their energies agreed within 0.13 meV per atom in nine of ten, but about one magnetic run in fifty ended in another state."}, "notes": ["A learned potential took the relaxation's first steps, and DFT finished it. No distortion of lower symmetry was looked for, except any that an order of spins or orbitals brings, so the crystal may be unstable against one.", "The values with spin–orbit coupling rest on a further run, with no atom moved and the spins started along c. All the others leave it out.", "The hull is built from a list of measured and predicted phases of these elements, in the same method. Most of those were relaxed by a learned potential and then loosely by DFT, which in a few left the potential's cell as it was.", "In our tests the cohesive energies of 22 transition metals missed by 0.4 eV per atom on average, and a compound carries its elements' errors in proportion.", "Our list of phases has no other structure of this formula, so none was compared.", "Its gap is called direct or indirect in the zone of the magnetic cell, which is twice as large as the crystal's primitive cell and folds its bands.", "r²SCAN can choose the wrong magnetic order, or give one to a crystal that really has none."], "caution": "Some of these results are doubtful; see the notes after them.", "structure": {"cell": {"a": 4.674, "c": 9.058}, "sites": [["Zn", "4d", 0, 0.5, 0.25], ["Mn", "2a", 0, 0, 0], ["W", "2b", 0, 0, 0.5], ["N", "8i", 0.2313, 0.2313, 0.3803]], "relaxed_in": "r²SCAN", "before_relaxation": {"source": "a calculated one from the Alexandria database", "space_group": "I-42m", "cell": {"a": 4.703, "c": 9.2}, "sites": [["Zn", "4d", 0, 0.5, 0.25], ["Mn", "2a", 0, 0, 0], ["W", "2b", 0, 0, 0.5], ["N", "8i", 0.2326, 0.2326, 0.381]]}}, "values": {"formation_energy_eV_per_atom": -0.47, "energy_above_hull_meV_per_atom": 13, "cohesive_energy_eV_per_atom": 4.63, "band_gap_eV": 1.25, "gap_is_direct": false, "least_direct_gap_eV": 1.64, "density_g_per_cm3": 7.14, "volume_Å3_per_atom": 12.37, "magnetic_order": "antiferromagnetic", "kind_of_order_is_decided_in_this_method": true, "net_moment_μB_per_formula_unit": 0.0, "formation_energy_with_spin_orbit_eV_per_atom": -0.464, "band_gap_with_spin_orbit_eV": 1.24, "dimensions_of_bonding": 3, "is_polar": false, "nearest_neighbours_Å": {"W–N": 1.87, "Zn–N": 2.03, "Mn–N": 2.08}, "neighbours": {"Zn": "4 N at 2.03 Å [ZnN₄ tetrahedron]", "Mn": "4 N at 2.08 Å, 8 Zn at 3.25 Å and 4 W at 3.31 Å [MnN₄ tetrahedron, angles 106 to 117°]", "W": "4 N at 1.87 Å, 8 Zn at 3.25 Å and 4 Mn at 3.31 Å [WN₄ tetrahedron]", "N": "1 W at 1.87 Å, 2 Zn at 2.03 Å and 1 Mn at 2.08 Å"}, "shortest_distances_of_other_pairs_Å": {"Zn–Zn": 3.31}, "lowest_mixture_of_other_formulas": [{"formula": "Zn3WN4", "space_group": "Pmn2_1", "share_of_atoms": 0.667, "formation_energy_eV_per_atom": -0.42, "structure_is_from": "the Materials Project"}, {"formula": "MnN", "space_group": "Fm-3m", "share_of_atoms": 0.167, "formation_energy_eV_per_atom": -0.587, "structure_is_from": "the Materials Project"}, {"formula": "MnWN2", "space_group": "R3m", "share_of_atoms": 0.167, "formation_energy_eV_per_atom": -0.63, "structure_is_from": "our own calculations"}], "energy_above_that_mixture_meV_per_atom": 13}, "notes_on_the_results": {"notes": ["Through its 4 N, Zn shares corners with 4 Zn (Zn–N–Zn 109°), 4 Mn and 4 W. Through its 4 N, Mn shares corners with 8 Zn and 4 W. Through its 4 N, W shares corners with 8 Zn and 4 Mn.", "The formation energy is relative to hcp Zn, antiferromagnetic δ-Mn (lower in r²SCAN than its usual form), bcc W and N₂ molecules.", "Without a U, the gap in r²SCAN of a compound with moments on an open d shell can be several times too narrow."]}, "run_times": {"relaxation_and_ground_state": ["The learned potential PET-OMat, first guess at the structure, which DFT may not use (8 atoms): 9 s on 4 vCPUs (AMD EPYC).", "r²SCAN single point, 7 runs (spin-polarised): from 9 s (8 atoms, 5×5×5 k-mesh) to 24 s (16 atoms, 64 k-points, light settings) on 4 vCPUs, summing to 1.8 min.", "r²SCAN single point (16 atoms, 192 k-points, spin-polarised): 12 s on 16 vCPUs (AMD EPYC).", "r²SCAN relaxation (8 atoms, 5×5×5 k-mesh, spin-polarised, 6 steps): 15 s on 4 vCPUs (AMD EPYC).", "r²SCAN relaxation (16 atoms, 48 k-points, spin-polarised, 4 steps): 9 s on 16 vCPUs (AMD EPYC).", "r²SCAN single point with band energies, 3 runs (16 atoms, 192 k-points, spin-polarised): from 16 s (bands at 21 k-points) to 22 s (bands at 77 k-points) on 16 vCPUs (AMD EPYC), summing to 55 s.", "r²SCAN single point with band energies (16 atoms, 36 k-points, bands at 13 k-points, spin-polarised): 20 s on 4 vCPUs (AMD EPYC).", "r²SCAN+SOC single point with band energies (16 atoms, 36 k-points, bands at 13 k-points): 43 s on 16 vCPUs (AMD EPYC).", "Together these used 42 vCPU-minutes."]}}